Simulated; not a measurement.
{"material": "I4/mmm WSi₂(001) on I4₁/amd WB(001)", "family": "joints between two conductors", "design": {"substrate": "WB", "film": "WSi2", "fit": 1}, "method": "One abrupt interface between two stoichiometric slabs in vacuum, at 0 K, with the film strained to the substrate. Indices are on the axes of each space group's standard setting. Each crystal was relaxed beforehand in r²SCAN+rVV10 in VASP. The learned potential PET-MAD ranked its faces and endings, and with D3 chose the arrangement, and but for magnetic metals and some other magnets set the film's thinning and inner displacements and each slab's far face, which DFT holds as they are. r²SCAN+rVV10 in our DFT code (PAW, 480 eV, dipole correction) relaxed up to 6 Å on each side of the interface, and the same atoms of each slab alone, for up to three pairs of endings. The values are those of the pair with the highest work of separation less the cost of its two cuts, which is the potential's less what the bare slabs gain in DFT.", "check_against_measurements": {"summary": "The works were compared with published values for 30 pairs. The 6 pairs of solid elements, whose values rest on estimated surface energies, were 0.27 J/m² off (root mean square), but the 24 of a metal on a carbide, nitride or boride, mostly measured as liquid drops and then raised by 28% (the median by which the solid metals' calculated surface energies exceed their liquids' measured surface tensions), were 1.3 J/m² too high on average, and their differences hardly beat predicting none (1.15 against 1.26 J/m²). The work functions of 41 faces, nearly all of elements, were 0.31 eV off, and 0.11 eV too low on average. Works between other compounds, and the distance, are unchecked. About a fifth of the library was added after this comparison: most of its magnets, ordered alloys and semimetals, every crystal of over 24 atoms, and those with Pr, Nd or a noble gas.", "properties": {"work of separation": {"bar": "missed, with an error in a change of 1.18 J/m², against a bar of 0.45 and 1.44 for predicting no change", "least_change_taken_as_resolved": "1.45 J/m²"}, "contact potential": {"bar": "missed, with an error in a change of 0.41 eV, against a bar of 0.30 and 0.82 for predicting no change", "least_change_taken_as_resolved": "0.45 eV"}}}, "warnings": ["Nothing tests how far the two crystals would react in time, or whether this interface could be grown. Other faces, endings or oxygen contents can give very different values."], "substrate": {"formula": "WB", "space_group": "I4_1/amd", "lattice_lengths_A": [3.123, 3.123, 16.836], "face": "(001)", "cells_in_the_ending": 1, "outer_planes_before_relaxing": "B, W at 0.7 Å, W at 2.5 Å", "on_the_relaxed_bare_face": "each element's outermost atom lies at a depth of 0.0 Å for B and 0.5 Å for W", "bare_work_function_eV": 4.65}, "film": {"formula": "WSi2", "space_group": "I4/mmm", "lattice_lengths_A": [3.204, 3.204, 7.795], "face": "(001)", "cells_in_the_ending": 1, "outer_planes_before_relaxing": "Si, W at 1.3 Å, Si at 2.6 Å", "on_the_relaxed_bare_face": "each element's outermost atom lies at a depth of 0.0 Å for Si and 1.3 Å for W", "note": "The lattice lengths are the unstrained crystal's, and the bare levels the strained film's.", "bare_work_function_eV": 4.65}, "fit": "1 cell of WSi₂(001) on 1 of WB(001), with [010] along [010], in 9.8 Å² and 21 atoms; the film is strained by −2.5% and −2.5% in the plane and +1.0% along its normal", "values": {"work_of_separation_J_per_m2": 4.25, "shortest_distance_across_A": 1.93, "contact_potential_eV": 0.0}, "standard_errors": {}, "definitions": {"work_of_separation_J_per_m2": "The energy to part the interface into two relaxed slabs, with the film still strained.", "shortest_distance_across_A": "The shortest distance between an atom of the substrate and one of the film.", "contact_potential_eV": "The film's work function less the substrate's, on the bare faces that join."}, "search": ["the learned potential PET-MAD, with D3's dispersion, relaxed 32 placings, and has a work of separation of 3.59 J/m² for this one", "WB ends, before relaxing and in one cell of its face, in B, W at 0.7 Å, W at 2.5 Å", "WSi₂ ends, before relaxing and in one cell of its face, in Si, W at 1.3 Å, Si at 2.6 Å"], "other_endings": [], "bonding": "shortest distance across 1.93 Å (Si–B, the film's atom first); contacts within 1.17 times their covalent radii and 0.7 Å of both atoms' shortest: Si–B 10.3 per nm² at 1.93 Å, W–W 10.3 per nm² at 3.42 Å", "structure": {"cell_A": [[3.123, 0.0, 0.0], [0.0, 3.123, 0.0], [0.0, 0.0, 38.4]], "symbols": "B W W B B W W B B W W B Si W Si Si W Si Si W Si", "substrate_atoms": 12, "positions_from_the_learned_potential_A": [[1.56, 3.12, 7.48], [3.12, 1.56, 7.96], [1.56, 3.12, 9.78], [3.12, 1.56, 10.42], [1.56, 1.56, 11.5], [3.12, 3.12, 12.2], [1.56, 1.56, 13.97], [3.12, 0.0, 14.67], [3.12, 1.56, 15.73], [1.56, 3.12, 16.4], [3.12, 1.59, 18.34], [1.56, 0.04, 18.57], [1.57, 2.84, 30.92], [0.0, 1.27, 29.57], [1.56, 2.83, 28.33], [0.0, 1.27, 27.01], [1.56, 2.84, 25.69], [0.0, 1.28, 24.39], [1.56, 2.84, 23.07], [0.0, 1.28, 21.78], [1.56, 2.8, 20.48]], "relaxed_positions_A": [[1.56, 3.12, 7.48], [3.12, 1.56, 7.96], [1.56, 3.12, 9.78], [3.12, 1.56, 10.42], [1.56, 1.56, 11.5], [3.12, 3.12, 12.2], [1.56, 1.56, 13.97], [3.12, -0.01, 14.67], [3.12, 1.55, 15.72], [1.56, 3.12, 16.39], [3.12, 1.56, 18.34], [1.56, -0.0, 18.56], [1.56, 3.06, 30.94], [-0.0, 1.5, 29.59], [1.56, 3.06, 28.34], [-0.0, 1.5, 27.02], [1.56, 3.06, 25.71], [-0.0, 1.5, 24.37], [1.56, 3.06, 23.07], [-0.0, 1.5, 21.76], [1.56, 3.05, 20.5]], "largest_force_eV_per_A": 0.07}, "run_times": ["structure search with the learned potential PET-MAD and D3 (21 atoms): 72 s on 16 vCPUs (AMD EPYC).", "r²SCAN+rVV10 relaxation of a slab in our DFT code, 3 runs (9 to 21 atoms): 17 to 54 s each on 16 vCPUs (AMD EPYC).", "r²SCAN+rVV10 single point of a slab in our DFT code, 3 runs (9 to 21 atoms): 5 to 25 s each on 16 vCPUs (AMD EPYC)."]}